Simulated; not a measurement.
{"property": "XPS core-level shifts at a defect", "host": "silicon", "formula": "Si", "space_group": "Fd-3m", "defect": "Te on a site of Si next to Zn on a site of Si", "symbol": "Te_Si–Zn_Si(0)", "charge": 0, "series": ["Core-level shifts of Zn in silicon", "Core-level shifts of Te in silicon", "Core-level shifts of the host's atoms around a guest on a site of Si next to Zn on a site of Si in silicon"], "method": "Every value is calculated by DFT, and not measured, in the plane-wave PAW program VASP 6.6.1. The cell has 216 sites, on a lattice from r²SCAN in our DFT code, with one mean-value k-point, a cutoff of 320 eV, a finer grid for the density than usual and the PAW files Si_GW, Te_GW and Zn. The start is the lowest state of this charge in an earlier search of many sites, shapes and spins, in r²SCAN and HSE06. Its relaxation is in the meta-GGA r²SCAN, as a closed shell. That state's bonds, charges and core levels are used to choose at most three atoms, within 5.5 Å of the defect. On that structure, r²SCAN, the screened hybrid HSE06 and the GGA PBEsol give each one's binding energy as the difference of two total energies (ΔSCF), without and with a whole core hole. Its electron leaves the cell, the valence electrons relax, and the atoms and the other core electrons are held. The hole has no spin, and there is no spin–orbit coupling. Such an energy holds a constant of the PAW file, so only its shift is given, from a reference in the same supercell. Our own code aligns each cell with the perfect one by its far atoms' core levels, and takes out the potential of a charged defect's images, as Kumagai and Oba's point charges (Phys. Rev. B 89, 195205) in the crystal's calculated static permittivity. The warm-ups start from neutral atoms' density, which in a charged cell draws a harmless warning from VASP's mixer (BRMIX).", "definitions": "A positive shift is to a higher binding energy. It's that between two peaks of one sample, with one Fermi level, in the limit of few defects. A defect that moves the Fermi level also moves all the peaks together, which isn't counted. A charged defect's own potential is counted, with no screening by free carriers or by a nearby defect of the other sign. The initial-state part is from the Kohn–Sham core level in the ground state, and the screening part is the rest, which is negative where the electrons screen the hole better than at the reference. The final state is the one that an SCF with a closed shell reached, and there are no satellites, widths or intensities. Few atoms lie beside a dilute defect, so a shift doesn't show that its peak could be seen. A small v is a vacancy.", "lab_check": "This method missed its lab check, whose mark was a mean miss of 25%. On 36 shifts of a host's atom with one or two known bonds changed, r²SCAN's mean miss was 0.63 eV, or 56% of the measured shifts' mean size (59% in HSE06 and 52% in PBEsol). Of the 34 that were measured at 0.3 eV or more, it gave 33 the right sign and 1 almost no shift, but it gave the smaller shift of Si–H in silicon the wrong sign. All are lines of O, C, Si, Ge or As, so no metal's line was checked, and none was measured at a lone defect in a bulk crystal. They are of the same bond at a surface, at an interface or in a film, where its strain, screening and charge differ. Our shift was too large in 13 of the 14 where our defect was charged (mostly O–H), and too small in 15 of the 22 where it was neutral. On 6 shifts between two forms of a guest, mostly in heavily doped or implanted samples, r²SCAN's mean miss was 2.55 eV (89%), with every sign right. Most of that miss is from two shifts in SiO₂ between forms of opposite charge, which it made about 2.5 times too large.", "known_error": "In our tests in r²SCAN, a cell about twice as large moved 35 shifts at 16 charged defects by a mean 0.02 eV (1.5% of their mean size) and at most 0.08, and 12 shifts at 6 neutral ones by a mean 0.04 eV (6%) and at most 0.15, at a deep defect in silicon. A cutoff of 600 eV with harder PAW files for the light elements moved 20 shifts by a mean 0.01 eV (0.7%). Like atoms' core levels in the perfect cells differ by up to 0.04 eV, and mostly by under 0.01, so a shift of under 0.1 eV means little. Searching 61 defects again, with three times the random moves, found a lower state at 7 of their 183 stable charges (4%).", "notes": ["With one k-point, atoms that should be alike beside a deep defect in silicon can differ in their places and shifts, and the most shifted of them is the one given. ", "In our tests on a few gas molecules, the frozen core of this PAW file for Si made Si 2p shifts about 10% larger than all-electron ΔSCF's in PySCF with bonds to F or Cl, and about 20% with bonds to O."], "lines": [{"line": "Zn 2p", "atom": "Zn1", "which": "the defect's own Zn", "neighbours_in_r²SCAN": "3 Si at 2.32 Å and 1 Te at 2.67 Å", "against": "the line of Zn_Si(-2) in the same crystal", "shift_eV": {"r²SCAN": 1.03, "HSE06": 1.05, "PBEsol": 0.93}, "agreement_between_methods": "The three methods agree on the sign. They span 0.12 eV, or 12% of their mean size.", "parts_in_r²SCAN_eV": {"initial_state": 0.79, "screening": 0.24}, "alignment_and_images_included_in_r²SCAN_eV": 0.47, "reference_sites_in_r²SCAN": [{"neighbours": "4 Si at 2.34 Å"}]}, {"line": "Te 3d", "atom": "Te2", "which": "the defect's own Te", "neighbours_in_r²SCAN": "3 Si at 2.59 Å and 1 Zn at 2.67 Å", "against": "the line of Te_Si(+2) in the same crystal", "shift_eV": {"r²SCAN": -1.01, "HSE06": -1.02, "PBEsol": -0.92}, "agreement_between_methods": "The three methods agree on the sign. They span 0.10 eV, or 10% of their mean size.", "parts_in_r²SCAN_eV": {"initial_state": -1.09, "screening": 0.08}, "alignment_and_images_included_in_r²SCAN_eV": -0.45, "reference_sites_in_r²SCAN": [{"neighbours": "4 Si at 2.62 Å"}]}, {"line": "Si 2p", "atom": "Si7", "which": "the Si whose bonds the defect changes most, or one of several such, which is on or near a site of its own, 2.6 Å from the nearest part of the defect", "neighbours_in_r²SCAN": "3 Si at 2.34 to 2.36 Å and 1 Te at 2.59 Å", "against": "the line of Si in the perfect crystal", "shift_eV": {"r²SCAN": 0.63, "HSE06": 0.68, "PBEsol": 0.55}, "agreement_between_methods": "The three methods agree on the sign. They span 0.13 eV, or 21% of their mean size.", "parts_in_r²SCAN_eV": {"initial_state": 0.71, "screening": -0.08}, "alignment_and_images_included_in_r²SCAN_eV": 0.02, "reference_sites_in_r²SCAN": [{"neighbours": "4 Si at 2.36 Å"}]}], "structure_in_r²SCAN": {"shape": "One Zn lies 0.35 Å from a 4-fold site of Si, with 3 Si at 2.32 Å and 1 Te at 2.67 Å. One Te lies on a 4-fold site of Si, with 3 Si at 2.59 Å and 1 Zn at 2.67 Å. Those two atoms are 2.67 Å apart.", "largest_force_eV_per_Å": 0.01, "triplet_above_the_closed_shell_at_this_structure_and_k_point_eV": 0.9, "nearest_and_most_shifted_atoms": {"columns": "atom, x, y and z (Å from the defect's middle), and initial-state shift (eV; Si 2p, Te 3d and Zn 2p) from its own site in the perfect crystal, or for one of the defect's own atoms from its reference", "rows": ["Zn1 0.771 -0.771 -0.771 +0.79", "Te2 -0.770 0.771 0.771 -1.09", "Si3 -0.826 -1.959 -1.964 -0.71", "Si4 1.964 -1.958 0.826 -0.71", "Si5 1.961 0.830 -1.960 -0.68", "Si6 -2.281 2.286 -0.684 +0.71", "Si7 0.685 2.286 2.282 +0.71", "Si8 -2.285 -0.683 2.286 +0.69", "Si9 3.303 -0.541 -3.302 -0.19", "Si10 0.540 -3.305 -3.305 -0.19", "Si11 3.306 -3.304 -0.539 -0.19", "Si12 -2.153 -3.315 -0.603 -0.12", "Si13 0.604 -3.314 2.154 -0.12", "Si14 0.603 2.157 -3.317 -0.12", "Si15 -2.157 -0.601 -3.318 -0.12", "Si16 3.319 2.157 -0.601 -0.12"]}, "references": {"Te_Si(+2)": "One Te lies on a 4-fold site of Si, with 4 Si at 2.62 Å.", "Zn_Si(-2)": "One Zn lies on a 4-fold site of Si, with 4 Si at 2.34 Å."}, "primitive_cell_Å": ["0.0000 2.7221 -2.7221", "-2.7221 -2.7221 0.0000", "0.0000 2.7221 2.7221"], "supercell_matrix": [[-3, -6, -3], [-3, 0, 3], [-3, 0, -3]], "nearest_image_Å": 16.3}, "run_times": ["r²SCAN relaxation in VASP, with core levels and a triplet's single point, 3 runs (216 atoms): 936 to 1,458 s each on 16 vCPUs (AMD EPYC).", "r²SCAN relaxation of the perfect cell in VASP, with core levels (216 atoms): 389 s on 16 vCPUs (AMD EPYC).", "r²SCAN single point in VASP, and its Bader charges in critic2 (216 atoms): 1,097 s on 16 vCPUs (AMD EPYC).", "r²SCAN single points without a core hole and with each, in VASP, from a semilocal warm-up, 4 runs (216 atoms): 420 to 5,654 s each on 16 vCPUs (AMD EPYC, Intel Xeon).", "HSE06 single point without a core hole, in VASP, from a semilocal warm-up, 4 runs (216 atoms): 1,048 to 1,362 s each on 16 vCPUs (AMD EPYC, Intel Xeon).", "HSE06 single point with a core hole, in VASP, from a semilocal warm-up, 6 runs (216 atoms): 766 to 1,242 s each on 16 vCPUs (AMD EPYC, Intel Xeon).", "PBEsol single points without a core hole and with each, in VASP, from a semilocal warm-up, 4 runs (216 atoms): 338 to 1,096 s each on 16 vCPUs (AMD EPYC, Intel Xeon).", "PBEsol single point without a core hole, in VASP, from a semilocal warm-up (216 atoms): 176 s on 16 vCPUs (AMD EPYC)."]}